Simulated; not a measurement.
{"formula": "BaMnUO6", "space_group": "P312", "property": "magnetic ordering temperature, exchange couplings and magnons", "method": {"name": "r²SCAN+U (U = 1.7 eV on Mn and 1 eV on uranium) fit to collinear orders' energies, with a classical Monte Carlo", "program": "The DFT code and UppASD 6.0.2", "known_error": "On oxides and fluorides with a U it was mostly too low, and came within a quarter of the measured ordering temperature for 7 of 9 in our first test but only 1 of 11 in a second, where it gave 0.1 to 2 times the measured one, and it was far too high for a ferromagnetic iodide."}, "notes": ["These values belong to the calculated collinear order, which may well not be the real one, and another order would have others.", "The couplings are from the energies of collinear orders, with the relaxed crystal held. 16 runs were made, in cells of up to 36 atoms. The k-meshes have 16 to 48 points.", "The Curie–Weiss temperature is much rougher than an ordering temperature, and can have the wrong sign where couplings compete.", "A coupling's neighbours are the number of such pairs that an atom of its first site has, on average.", "With the same couplings, quantum spins S would have mean-field and Curie–Weiss temperatures (S + 1)/S times as large as these classical ones.", "With a U the couplings and magnons may still be too strong. Classical spins order too low, which can hide that in the temperature.", "The values leave out spin–orbit coupling.", "The remaining notes are on the crystal's structure and ground state.", "In our tests on oxides, the gap in r²SCAN with a U missed measured ones by 0.5 eV on average, and was about as often too wide as too narrow.", "With spin–orbit coupling a gap in r²SCAN+U is usually too narrow, so it needn't be nearer the real one than the gap without.", "r²SCAN+U can choose the wrong magnetic order, or give one to a crystal that really has none."], "caution": "The crystal's structure or ground state is in some doubt; see the notes after the results.", "structure": {"cell": {"a": 5.351, "c": 5.737}, "sites": [["Ba", "1a", 0, 0, 0], ["Mn", "1d", "1/3", "2/3", 0.5], ["U", "1f", "2/3", "1/3", 0.5], ["O", "6l", 0.0229, 0.3901, 0.689]], "relaxed_in": "r²SCAN+U (U = 1.7 eV on Mn and 1 eV on uranium)", "starting_structure": "a calculated one from the Alexandria database"}, "values": {"curie_temperature_K": 4.1, "mean_field_temperature_K": 6.0, "curie_weiss_temperature_K": 6.0, "model_keeps_the_order": true, "magnon_bandwidth_meV": 1.5, "spin_wave_stiffness_meV_Å2": 4.0, "exchange_stiffness_pJ_per_m": 0.03, "mean_spins_with_what_they_induce_μB": {"Mn": 3.0}, "chief_couplings": [{"pair": "Mn–Mn", "distance_Å": 5.35, "neighbours": 6, "J_meV": 0.24}, {"pair": "Mn–Mn", "distance_Å": 5.74, "neighbours": 2, "J_meV": 0.0}, {"pair": "Mn–Mn", "distance_Å": 7.85, "neighbours": 12, "J_meV": 0.01}]}, "ground_state": {"method": "r²SCAN+U", "program": "dft", "energy_above_hull_meV_per_atom": 57, "magnetic_order": "ferromagnetic", "kind_of_order_is_decided_in_this_method": false}, "notes_on_the_results": {"notes": ["They are fitted to E = −Σ J e·e over pairs of unit vectors, so a positive J favours parallel spins. There are 5 couplings, out to 9.3 Å, which take in those of longer bonds. Of the couplings, 1 is too small to tell from none, and taken as none. The fit misses the energies by 0.00 meV per spin, where those energies span 1.0 meV per spin.", "All of one atom's couplings add up to: Mn +1.54 meV.", "In the model this order is stable against every small turn, so no spiral, canting or other order lies lower.", "The magnons are from linear spin-wave theory without anisotropy. Their stiffness is the geometric mean of three principal values that run from 1.2 to 7.3 meV Å².", "The remaining notes are on the crystal's structure and ground state.", "The magnetic order is undecided, since the lowest states are too close to rank with confidence.", "The gap depends on the order: in r²SCAN+U and on the same k-points, another state, with opposed spins and no net moment, has a gap that is 0.08 eV wider."]}, "run_times": {"this_property": ["r²SCAN+U single point, 6 runs (18 atoms, spin-polarised): from 62 s (48 k-points) to 2.3 min (36 k-points) on 4 vCPUs (Intel Xeon), summing to 9.5 min.", "r²SCAN+U single point, 10 runs (36 atoms, spin-polarised): from 16 s (18 k-points) to 95 s (20 k-points) on 16 vCPUs, summing to 9.2 min.", "UppASD, classical Heisenberg Monte Carlo temperature scan with the model's ground state and spin waves (1 spin and 10 couplings per cell, supercells of some thousands of spins): 18 s on 16 vCPUs (AMD EPYC).", "Together these used 3.2 vCPU-hours."]}}